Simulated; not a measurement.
{"formula": "PuHBrCl", "space_group": "R3m", "property": "one free layer's structure and bands, and the energy to peel it off the crystal", "method": {"name": "r²SCAN+rVV10, with HSE06 for the gap that is marked so", "program": "dft", "known_error": "Layers with moments or a Hubbard U are all but untested against measurement, and in our tests of r²SCAN+rVV10 on others its exfoliation energies lay within the wide scatter of measurements for three crystals and 35% under the one measurement for a fourth, the gaps of 11 monolayers were on average a fifth narrower than tunnelling spectra give on a substrate (which itself narrows them), and the ionisation energies of three dichalcogenides were within 0.15 eV of the usual values on a substrate, so that with the narrow gaps their affinities came out 0.4 to 0.6 eV too large, while wide-gap BN's ionisation energy was 1.5 eV too small. Those tests were all without HSE06."}, "notes": ["The gap is called direct or indirect in the zone of the layer's magnetic cell.", "X lies along the layer's a, and Y along its b.", "The f electrons may fill other orbitals in each run in HSE06 or with spin–orbit coupling, which isn't checked, so those gaps are less sure.", "The layer is polar, so its ionisation energies and affinities are for its lower face and then its upper one, by the heights in its structure.", "The layer's other figures leave out spin–orbit coupling.", "The free layer keeps the order of spins that it has within the crystal, and no other was tried.", "The crystal's spins or orbitals distort it. The bulk structure given here averages that out, but the layer keeps it, and its strain and contacts are counted from the distorted crystal.", "The shortest contact between the crystal's layers is Br–Cl.", "The layer was relaxed with about 14 Å of vacuum between its images, keeping its symmetry, and wasn't tested for distortions or unstable vibrations. Its cell is converged to about 0.3% by its stress, with any steps made between relaxations in fixed cells.", "The space group and the ground state are the bulk crystal's, as are the sizes of the errors in the later notes, though their warnings about the method hold for the layer too.", "The remaining notes are on the crystal's structure and ground state.", "A partly filled 5f shell has several states in r²SCAN, and a calculation can end in one that is up to 0.1 eV per atom above the lowest, with another gap and another ranking of the magnetic orders.", "r²SCAN puts the filled 5f levels of plutonium too high and the empty ones too low, so the real gap may be much wider than r²SCAN's, as it was by 1.5 to 2 eV in our tests of three dioxides.", "With spin–orbit coupling a gap in r²SCAN+rVV10 is usually too narrow, so it needn't be nearer the real one than the gap without.", "r²SCAN+rVV10 can choose the wrong magnetic order, or give one to a crystal that really has none."], "caution": "Some of these results are doubtful; see the notes after them.", "values": {"exfoliation_energy_meV_per_Å2": 13.6, "exfoliation_energy_meV_per_atom": 45, "layer_band_gap_eV": 0.65, "layer_gap_is_direct": true, "layer_valence_top_at": "Y", "layer_conduction_bottom_at": "Y", "layer_band_gap_hse06_eV": 3.24, "layer_band_gap_with_spin_orbit_eV": 0.53, "layer_ionisation_energy_eV": [5.5, 5.31], "layer_electron_affinity_eV": [4.86, 4.66], "layer_step_in_vacuum_level_eV": 0.2, "layer_magnetic_order": "antiferromagnetic", "layer_thickness_between_outermost_nuclei_Å": 3.71, "layer_strain_when_freed_percent": 0.0, "layer_spacing_in_the_crystal_Å": 6.71, "shortest_contact_between_layers_Å": 3.76}, "structure": {"free_layer": {"layer_group_in_its_standard_setting": "pb11", "cell": {"a": 6.769, "b": 7.805, "gamma": 90.0}, "columns": ["element", "x", "y", "height_Å", "moment_within_its_sphere_μB"], "atoms": [["Pu", 0.0827, 0.1241, 0.107, -4.28], ["Pu", 0.0827, 0.6241, 0.107, 4.28], ["Pu", 0.5827, 0.3759, 0.107, -4.28], ["Pu", 0.5827, 0.8759, 0.107, 4.28], ["H", 0.2479, 0.3761, 0.065, 0.0], ["H", 0.2479, 0.8761, 0.065, 0.0], ["H", 0.7479, 0.1239, 0.065, 0.0], ["H", 0.7479, 0.6239, 0.065, 0.0], ["Br", 0.4172, 0.1274, -1.854, 0.01], ["Br", 0.4172, 0.6274, -1.854, -0.01], ["Br", 0.9172, 0.3726, -1.854, 0.01], ["Br", 0.9172, 0.8726, -1.854, -0.01], ["Cl", 0.4159, 0.1249, 1.854, 0.0], ["Cl", 0.4159, 0.6249, 1.854, 0.0], ["Cl", 0.9159, 0.3751, 1.854, 0.0], ["Cl", 0.9159, 0.8751, 1.854, 0.0]], "relaxed_in": "r²SCAN+rVV10"}, "bulk_crystal": {"cell": {"a": 3.905, "c": 20.145}, "sites": [["Pu", "3a", 0, 0, 0], ["H", "3a", 0, 0, 0.3356], ["Br", "3a", 0, 0, 0.7641], ["Cl", "3a", 0, 0, 0.5805]], "relaxed_in": "r²SCAN+rVV10", "starting_structure": "a calculated one from the Alexandria database"}}, "ground_state": {"method": "r²SCAN+rVV10", "program": "dft", "energy_above_hull_meV_per_atom": 0, "magnetic_order": "antiferromagnetic"}, "notes_on_the_results": {"notes": ["Where the edges lie is less sure than the gap, since other valleys may come close.", "In HSE06, by the DFT code, at the same positions and without spin–orbit coupling or a dipole correction, the layer's gap is 3.24 eV. The crystal's gap in HSE06 is 3.20 eV.", "In the DFT code's r²SCAN+rVV10, with no dipole correction, the layer's gap is 0.53 eV with spin–orbit coupling and 0.64 eV without. The gaps alone don't show whether it has inverted the bands. The run with the coupling was started with the spins along the layer's normal.", "The cell given is the layer's magnetic one, with 2 times the area of its chemical cell.", "The layer keeps about the crystal's gap, which suggests that its f electrons fill the same orbitals. If they don't, the exfoliation energy may be far off.", "The remaining notes are on the crystal's structure and ground state.", "The ground state's moments on plutonium are the spins alone, without the orbital moments that spin–orbit coupling brings. The real moments on plutonium, and their order, may be quite different, or they may vanish.", "In its magnetic order, a distortion shifts atoms by up to 0.02 Å, which is averaged out in the structure that is given."]}, "run_times": {"this_property": ["r²SCAN+rVV10 single point, 7 runs (16 atoms, spin-polarised): from 1.9 min to 3.9 min (both of those: 120 k-points) on 16 vCPUs, summing to 21 min.", "r²SCAN+rVV10 relaxation in a fixed cell, 4 runs (16 atoms, spin-polarised): from 2.6 min to 4.9 min (both of those: 20 k-points, cell with vacuum, 3 steps) on 16 vCPUs, summing to 14 min.", "r²SCAN+rVV10 single point with band energies, 5 runs (16 atoms, spin-polarised): from 2.1 min (20 k-points, bands at 50 k-points, cell with vacuum) to 11 min (18 k-points, bands at 12 k-points) on 16 vCPUs, summing to 28 min.", "HSE06 single point with band energies, 2 runs (16 atoms, 8 k-points, bands at 2 k-points, spin-polarised, cell with vacuum): 26 to 35 min each on 32 vCPUs (Intel Xeon).", "HSE06 single point with band energies, 2 runs (16 atoms, 3×3×3 k-mesh, bands at 2 k-points, spin-polarised): 26 to 27 min each on 16 vCPUs (Intel Xeon).", "PBEsol+U single point, 4 runs (16 atoms, spin-polarised): from 29 s to 5.5 min (both of those: 8 k-points) on 4 vCPUs (Intel Xeon), summing to 12 min.", "PBEsol+U search for the lowest filling of the orbitals, 2 runs (16 atoms, spin-polarised, light settings): 5.9 min (8 k-points) and 8.2 min (4 k-points, cell with vacuum) on 4 vCPUs (Intel Xeon).", "PBEsol+U single point, with its SCF unconverged (16 atoms, 8 k-points, spin-polarised): 80 s on 4 vCPUs (Intel Xeon).", "r²SCAN+rVV10+SOC single point with band energies, 2 runs (16 atoms, 18 k-points): 11 min (bands at 12 k-points) and 83 min (with a search for the band edges over many further k-points) on 16 vCPUs.", "Together these used 90 vCPU-hours."]}}